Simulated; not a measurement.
{"formula": "ScIn2Ga", "space_group": "P4/mmm", "property": "Bader charges", "method": {"name": "r²SCAN, with Bader's analysis of the density", "program": "our DFT code", "known_error": "In our tests on over 100 crystals, our DFT code's and VASP's mean charges of an element differed by 0.01 e in the median, and by about 0.3 e at most, in perchlorates, where our DFT code's match a calculation with all the electrons."}, "notes": ["A Bader charge is not an oxidation state: in a salt it's usually smaller, and in an alloy it also counts how the atoms share the space.", "Our own script averages the atoms' charges, and gives any maximum of the density on a bond between two like atoms of a non-metal or metalloid to those atoms.", "Electrons between the atoms, as in an electride, count as an atom's unless the density has a maximum there."], "structure": {"cell": {"a": 4.321, "c": 4.462}, "sites": [["Sc", "1a", 0, 0, 0], ["In", "2e", 0, 0.5, 0.5], ["Ga", "1c", 0.5, 0.5, 0]], "relaxed_in": "r²SCAN", "starting_structure": "a calculated one from the Alexandria database"}, "values": {"mean_charges_e": {"Sc": 1.39, "In": -0.39, "Ga": -0.62}, "mean_basin_volumes_Å3": {"Sc": 12.7, "In": 24.1, "Ga": 22.4}}, "ground_state": {"method": "r²SCAN", "program": "our DFT code", "energy_above_hull_meV_per_atom": 39, "magnetic_order": "none"}, "run_times": {"this_property": ["Our DFT code, r²SCAN single point with Bader charges (4 atoms, 2,420 k-points): 18 s on 4 vCPUs (AMD EPYC)."]}}